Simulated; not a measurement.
{"material": "amorphous La₅₁Ta₄₉ oxide", "nominal_atomic_percent": {"La": 17.06, "O": 66.56, "Ta": 16.39}, "how_its_cells_were_made": "The learned potential PET-MAD-S 1.6 cooled 6 melts of about 102 atoms (starting temperature 4000 to 4500 K) at 87 to 98 K/ps, with its pressure corrected to DFT's, to 45% of their starting temperature, and then to 300 K in a few ps. VASP, in r²SCAN+rVV10 without spin, then relaxed each glass's atoms and volume at 0 K. Springs kept the hot anions from pairing. So fast a quench leaves more disorder than a real glass has, and the composition may really crystallise or unmix.", "cell": "Number 1 of 6. One cell's values scatter about the glass's.", "atoms_in_the_cell": {"La": 17, "O": 68, "Ta": 17}, "structure": {"method": "A learned potential's quench, last relaxed in r²SCAN+rVV10 by our DFT code.", "cubic_cell_side_angstrom": 11.483, "positions_angstrom": {"La": [[1.28, 4.61, 7.86], [4.03, 4.07, 11.1], [4.45, 1.98, 7.91], [4.94, 1.7, 2.63], [2.71, 5.84, 3.07], [9.18, 2.11, 2.37], [9.78, 2.41, 7.23], [1.49, 11.03, 7.53], [6.17, 7.6, 10.53], [9.91, 6.85, 1.54], [1.36, 1.17, 2.17], [5.16, 9.69, 7.47], [10.32, 7.18, 5.72], [3.66, 9.88, 3.74], [3.57, 10.6, 11.06], [11.03, 7.83, 9.25], [10.45, 10.51, 0.67]], "O": [[1.67, 8.82, 8.43], [2.66, 3.1, 9.37], [5.69, 4.4, 3.79], [9.49, 9.32, 4.64], [10.27, 9.06, 7.24], [9.25, 6.68, 7.97], [7.16, 9.96, 10.39], [6.84, 9.88, 2.89], [5.96, 3.15, 1.03], [7.12, 5.59, 9.31], [2.82, 1.1, 6.25], [3.56, 0.04, 1.98], [1.49, 0.34, 9.84], [10.44, 5.74, 3.74], [1.56, 10.97, 3.92], [1.32, 10.33, 0.98], [0.72, 8.69, 5.18], [7.35, 5.72, 0.48], [11.0, 11.12, 5.73], [5.74, 0.46, 0.38], [6.37, 7.69, 8.07], [8.43, 8.91, 0.96], [1.48, 6.21, 9.59], [5.16, 0.13, 4.43], [7.81, 1.13, 9.69], [7.84, 7.44, 5.75], [0.08, 2.78, 8.96], [0.44, 2.46, 5.82], [3.41, 7.03, 7.6], [9.92, 9.95, 9.98], [10.6, 0.06, 2.87], [2.37, 2.5, 0.4], [2.97, 7.07, 4.93], [4.24, 6.22, 10.2], [6.22, 2.56, 5.93], [0.92, 6.49, 1.68], [3.16, 3.71, 6.58], [5.38, 8.5, 4.91], [8.17, 0.37, 0.93], [7.02, 6.99, 3.0], [10.7, 4.67, 6.38], [9.16, 3.25, 4.82], [2.83, 8.17, 2.38], [9.8, 0.16, 7.98], [7.14, 1.85, 3.75], [7.3, 10.2, 5.45], [7.84, 9.97, 7.78], [8.36, 3.12, 0.05], [5.4, 9.23, 0.69], [0.72, 6.79, 7.03], [9.88, 5.79, 10.82], [7.97, 4.29, 2.83], [7.35, 4.9, 6.23], [8.97, 3.8, 8.87], [4.39, 8.83, 9.57], [2.92, 2.53, 3.58], [4.65, 5.52, 1.59], [11.22, 2.94, 3.03], [8.59, 0.77, 5.81], [3.05, 9.63, 6.25], [5.64, 2.7, 9.94], [6.02, 0.38, 7.15], [11.32, 1.53, 0.24], [2.38, 8.34, 11.1], [1.42, 4.53, 4.64], [11.13, 8.21, 0.09], [3.8, 11.37, 8.68], [11.24, 8.85, 2.57]], "Ta": [[9.24, 10.39, 6.35], [1.34, 8.35, 1.22], [7.22, 3.7, 4.72], [7.02, 10.17, 0.99], [11.35, 10.18, 4.06], [2.26, 2.66, 5.35], [11.01, 4.14, 4.54], [8.47, 10.87, 9.26], [2.15, 7.9, 6.34], [6.47, 5.36, 2.16], [1.12, 2.05, 10.37], [2.96, 7.42, 9.43], [7.07, 8.55, 4.33], [7.52, 6.37, 7.48], [8.48, 4.68, 10.37], [6.69, 0.66, 5.42], [6.8, 1.89, 11.17]]}}, "density": {"method": "The volume that VASP's r²SCAN+rVV10 gave after the learned potential's quench.", "known_error": "It was 4% from the measured density (root mean square) in 45 oxide glasses and dense films.", "g_per_cm3": 7.16}, "thermal_conductivity": {"method": "Calculated by the harmonic theory of Allen and Feldman, in r²SCAN+rVV10 without spin, by our plane-wave PAW DFT code. That relaxed the cell's atoms again at its volume, to 0.003 eV/Å, and found its force constants by perturbation theory, at 500 eV and Γ. They were interpolated to 4×4×4 wavevectors, with the long-ranged forces of the Born charges. A mode's diffusivity sums its couplings to the others by the heat flux, and we gave that sum's delta function a Gaussian's standard deviation of 0.96 meV, which is four spacings of the lower half of the modes. The modes have Bose–Einstein statistics, and the structure is frozen at every temperature. Anharmonicity, the long free paths of sound waves, any electrons' heat and a film's interfaces are left out.", "known_error": "It usually reads low, and it failed its check on films. For about 55 bulk oxide glasses at room temperature, it gave a median 0.8 of the measured value, and 0.65 to 1.1 for eight in ten. About a quarter of those were measured as diffusivities, which we multiplied by our own heat capacities. For 19 oxide and nitride films the median was 0.8 too, but that range was 0.5 to 1.6, and it predicted the changes between one laboratory's films no better than assuming none. In–Zn and In–Ga–Zn oxides read 0.45 to 0.75, and no oxide of Hf or Zr could be checked. Other temperatures are nearly unchecked, and the cold values can be much lower still, as Si₃N₄'s was at 100 K.", "at_300_k_w_per_m_k": 0.686, "along_x_y_and_z_at_300_k_w_per_m_k": [0.617, 0.654, 0.788], "by_temperature_w_per_m_k": {"100 K": 0.375, "150 K": 0.496, "200 K": 0.582, "250 K": 0.643, "300 K": 0.686, "400 K": 0.74, "500 K": 0.77, "600 K": 0.788}}, "dielectric_response": {"method": "Perturbation theory in r²SCAN+rVV10 by our DFT code, on a shifted 2×2×2 mesh, with the ions' part from the harmonic modes at Γ. One soft mode can dominate that part in a cell.", "known_error": "These weren't themselves checked against measurements. In 356 oxide cells both constants were a median 2% above those of a method in VASP, whose static constant erred by about 25% against measured oxides. That one was 1.6 to 1.8 times too high for five of nine films with much La or Zr, and only 0.4 to 0.6 of the four highest measured constants, those of Nb₂O₅, SrTa₂O₆, LaLuO₃ and a bismuth borate.", "electronic_dielectric_constant": 4.2, "static_dielectric_constant": 22.6, "mean_born_charges_e": {"La": 4.28, "O": -2.5, "Ta": 5.71}}, "run_times": ["r²SCAN+rVV10 relaxation, perturbation theory with a field and Allen–Feldman sums in our DFT code (102 atoms): 648 s on 16 vCPUs (AMD EPYC)."]}